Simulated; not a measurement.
{"formula": "MgPtAuIn", "space_group": "P4mm", "property": "Mössbauer parameters", "of": {"nucleus": "197Au"}, "method": {"name": "r²SCAN", "program": "dft", "known_error": "Those of linear gold(I) were 11 to 38% too small, and those of square-planar gold(III) up to 1.9 mm/s off, most of all where the measured one is near zero."}, "notes": ["Spin–orbit coupling is left out, which can move the gradients at and beside Pt, Au and In. In our tests it moved some heavy elements' by next to nothing, and Bi's in Bi₂Se₃ by over half.", "The line was fitted to shifts from −1.47 to +2.45 mm/s, so one outside that range may be further off."], "values": {"sites": {"Au": {"isomer_shift_mm_per_s": null, "quadrupole_splitting_mm_per_s": -1.04, "Vzz_1e21_V_per_m2": -9.84, "asymmetry": 0, "Vzz_axis": "along c (towards a neighbouring Pt)"}}}, "structure": {"cell": {"a": 3.321, "c": 6.387}, "sites": [["Mg", "1a", 0, 0, 0], ["Pt", "1b", 0.5, 0.5, 0.2321], ["Au", "1b", 0.5, 0.5, 0.756], ["In", "1a", 0, 0, 0.4769]], "relaxed_in": "r²SCAN", "starting_structure": "a calculated one from the Alexandria database"}, "ground_state": {"method": "r²SCAN", "program": "dft", "energy_above_hull_meV_per_atom": 91, "magnetic_order": "none"}, "notes_on_the_results": {"notes": ["The parameters are for atoms at rest. Velocities are for the γ ray of 77.3 keV. The splitting has the sign of eQVzz, for the ground level's tabulated quadrupole moment Q of +547 mb (Stone, IAEA, INDC(NDS)-0833, 2021).", "At Au the isomer shift comes out as +3.41 mm/s.", "By Löwdin's projections in the DFT code, Au's d orbitals hold 9.75 electrons, and dxy + dx²−y² − (dxz + dyz)/2 − dz² is 0.00, with z along the axis of Vzz. These counts move charge from anions to cations, so they compare only between sites with like neighbours, and to about 0.03 electron. A positive imbalance makes Vzz more positive, but uneven p orbitals, which aren't counted, often outweigh it.", "The isomer shift is against a source in Pt, from the density at the nucleus by a straight line that is fitted to the measured shifts of 12 sites. It misses those by nearly a fifth of their range, so the shift isn't given as a value."]}, "run_times": {"this_property": ["r²SCAN single point with electric field gradients (4 atoms, 13,824 k-points): 71 s on 4 vCPUs (Intel Xeon).", "r²SCAN single point with electric field gradients on a coarser k-mesh as a check (4 atoms, 5,600 k-points): 79 s on 4 vCPUs (Intel Xeon).", "r²SCAN single point (4 atoms, 2,744 k-points): 19 s on 4 vCPUs (AMD EPYC).", "Together these used 11 vCPU-minutes."]}}